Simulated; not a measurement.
{"material": "amorphous SiO₂/largely crystalline HfO₂ with an oxide layer of Sn, at 10.9×10¹⁴ cations/cm²", "family": "thinner and thicker dipole layers between amorphous silica and largely crystalline hafnia", "design": {"dopant": "Sn", "codopant": null, "share": 50, "cations": 12}, "added_cations_1e14_per_cm2": {"Sn": 10.88}, "method": "Learned potentials made this structure. NEP89 quenched the two films, and PET-MAD relaxed them, and then, with every mass set to 25 u, melted the middle of the stack at 5000 K, held it at 3200 K for 4.5 ps, cooled it to 1400 K in 9 ps and then to 100 K, and relaxed it. r²SCAN at 500 eV (PAW, Γ point, dipole correction) then relaxed it for up to 12 steps, towards 0.12 eV/Å. Atoms tagged 0 stayed where the potentials put them, and those tagged 2 moved as one body. The undoped stacks' and crystalline oxides' values were calculated beforehand in the DFT code, with the same PAW files. A threshold shift is the vacuum step of a blank, which is the same stack with a layer of HfO₂, less this stack's. The blank's layer has as many cations as this one. What HSE06 adds to the blank is taken from a blank with eight. No cell was tested for whether bonds still join the silica to the hafnia.", "check_against_measurements": "At this dose the method failed its check. With La, Al and Y, mean shifts from the blank were 0.37 V off, where predicting no shift gives 0.29, though the three came out in the measured order. From the stack with no layer, which wasn't the check's zero, they were 0.20 V off. The measured values were interpolated or scaled from other doses, and the other elements and quantities are unchecked at this one. No measured shift was compared for Sn.", "limits": "There is no silicon channel, gate metal or fixed charge, and the layer was put at the interface by hand. The potentials have no explicit long-range electrostatics. PET-MAD's energies favour large dipoles more than r²SCAN's do, so it probably exaggerates differences between layers. The slab's free faces can set its gap. The melt's height is fixed by an assumed volume for each oxide, which the added thickness mostly repeats.", "note": "This is one small glass. Its step scatters from glass to glass by 0.6 to 1.2 V, depending on the layer, so only the mean of many is a prediction. A state's shares are as the DFT code divides it among the atoms, and another division would give other shares.", "zero_of_the_shifts": "The blank only adds HfO₂ to HfO₂, which should shift nothing, yet its vacuum step lies 0.41 ± 0.05 V from that of the stack with no layer, for an unknown cause. So the zero of these shifts is unsure by about that much, and those from the blank were mostly more negative than the measured ones.", "threshold_shift_of_all_cells_V": {"mean": 0.073, "standard_error": 0.07, "cells": 122, "mean_from_the_stack_with_no_layer": 0.473}, "r2SCAN": {"vacuum_step_hafnia_less_silica_eV": -1.368, "slab_gap_eV": 2.094, "highest_filled_state_shares": {"Si": 0.0, "O": 0.96, "Hf": 0.02, "Sn": 0.01}, "lowest_empty_state_shares": {"Si": 0.02, "O": 0.6, "Hf": 0.02, "Sn": 0.36}, "threshold_shift_V": 0.003, "largest_force_left_eV_per_angstrom": 0.108, "dopants": {"Sn": {"effective_coordination_number": 4.74, "oxygen_bond_angstrom": 2.015, "share_of_its_oxygens_on_Si": 0.28, "share_of_its_oxygens_on_Hf": 0.52}}, "Si_O_Si_bridges": 42, "oxygens_on_one_Si": 12, "O_O_bonds": 0}, "structure_from_the_learned_potentials": {"cell_angstrom": [10.5, 10.5, 31.0], "elements": "Si O O O O Si Si O O O Si O Si O O Si Si O Si Si O O O O O O O Si O O Si O O O O O O O Si O Si Si O O Si O Si O O O O Si O O O O Si O O O Si O O Si O O Si O O Si Si Si O O O O Hf O O Hf Hf O O O O O Hf O O O O O Hf O O O Hf O O O O O O Hf O O Hf Hf Hf O O O O O Hf O O Hf Hf Hf O O Hf O O Hf O O O O Hf Hf O O Hf O Hf O Hf Hf O Hf Hf O O O Sn O Sn O Sn O O O Sn Sn O O O O O Sn O Sn Sn O O O Sn O Sn O O O O Sn O Sn O O", "tags": "111110100100100011010101010011010011110010011010100100100001111001011011112111211211121112121122212211112122121221111112222221212122112222122222111111111111111111111111111111111111", "positions_angstrom": [[1.098, 9.084, 17.702], [8.699, 7.226, 12.95], [5.064, 2.809, 11.993], [6.986, 9.141, 12.206], [3.112, 3.671, 18.112], [1.683, 9.349, 5.998], [9.21, 6.762, 9.693], [3.358, 4.165, 8.593], [4.925, 0.256, 5.755], [8.323, 7.873, 10.416], [9.61, 0.079, 6.182], [5.833, 0.377, 8.222], [4.089, 1.61, 11.47], [0.012, 7.313, 8.874], [5.95, 8.423, 5.426], [5.747, 9.278, 8.492], [8.678, 2.385, 10.035], [4.378, 8.332, 12.039], [7.364, 8.308, 6.27], [1.52, 8.586, 14.739], [2.105, 6.207, 7.841], [6.356, 0.664, 16.089], [8.967, 1.576, 6.004], [0.846, 9.149, 16.109], [4.511, 8.769, 7.546], [5.656, 8.796, 9.972], [7.072, 8.589, 7.853], [4.584, 9.181, 5.952], [8.986, 0.868, 10.479], [5.048, 0.314, 11.467], [1.116, 0.447, 8.303], [1.568, 9.805, 13.685], [8.209, 4.13, 6.694], [3.106, 8.949, 5.274], [7.441, 2.361, 18.198], [10.492, 5.0, 18.366], [7.423, 3.035, 10.828], [8.77, 5.042, 20.306], [8.014, 2.541, 6.926], [8.266, 6.064, 8.594], [8.438, 8.435, 11.932], [0.682, 6.831, 7.469], [0.907, 7.991, 6.391], [9.77, 9.364, 11.854], [6.671, 2.877, 12.248], [1.533, 2.036, 8.288], [10.313, 0.156, 11.044], [8.243, 2.182, 8.498], [1.531, 4.918, 10.136], [2.145, 10.183, 7.31], [6.48, 2.259, 6.518], [5.547, 9.299, 11.486], [10.131, 0.107, 7.739], [10.202, 5.732, 6.813], [5.695, 8.633, 17.014], [7.892, 6.78, 6.101], [8.597, 5.654, 7.045], [3.987, 2.076, 7.328], [8.492, 9.428, 5.862], [9.695, 5.757, 10.855], [1.571, 0.908, 13.3], [3.65, 6.525, 9.959], [0.44, 1.121, 12.174], [5.31, 1.259, 6.959], [0.48, 10.253, 5.304], [3.508, 1.934, 9.988], [3.064, 2.584, 8.526], [0.951, 10.446, 9.868], [10.011, 3.256, 10.378], [2.675, 5.5, 9.161], [3.951, 6.833, 11.538], [0.251, 4.553, 11.036], [0.18, 5.416, 22.026], [1.247, 1.819, 14.574], [1.94, 9.295, 23.912], [5.424, 5.254, 20.125], [5.442, 6.693, 21.602], [2.624, 0.607, 19.913], [8.939, 9.295, 23.91], [9.237, 1.322, 18.054], [1.953, 1.586, 21.619], [3.691, 8.969, 25.724], [7.424, 5.367, 18.072], [1.828, 2.926, 20.016], [10.432, 7.848, 21.759], [1.936, 1.322, 23.71], [10.4, 9.137, 20.276], [0.193, 2.721, 21.922], [3.777, 2.734, 21.653], [5.44, 4.043, 23.91], [8.188, 9.698, 14.669], [8.94, 4.047, 23.914], [3.646, 4.228, 20.231], [0.267, 0.155, 21.802], [3.689, 1.276, 25.664], [0.189, 6.528, 25.675], [3.691, 10.408, 24.194], [5.539, 0.184, 20.027], [7.19, 6.527, 25.67], [1.941, 4.047, 23.909], [7.091, 5.461, 22.172], [8.622, 7.807, 19.81], [3.733, 7.902, 21.848], [5.515, 1.61, 21.467], [0.192, 3.717, 25.724], [5.313, 3.473, 16.191], [5.439, 7.823, 25.3], [0.189, 10.41, 24.195], [0.234, 4.239, 20.266], [7.188, 3.717, 25.726], [5.234, 2.808, 19.453], [0.189, 8.971, 25.723], [8.937, 1.323, 23.714], [3.729, 0.146, 22.07], [7.486, 8.977, 16.349], [5.433, 8.169, 20.02], [3.8, 6.191, 17.41], [9.031, 1.582, 21.529], [8.751, 6.571, 21.664], [8.939, 7.823, 25.301], [8.941, 6.574, 23.716], [3.691, 6.527, 25.672], [5.439, 2.571, 25.3], [5.437, 1.322, 23.714], [0.189, 1.277, 25.667], [3.747, 9.395, 20.435], [7.188, 8.968, 25.725], [8.851, 7.392, 16.491], [5.437, 6.57, 23.717], [7.182, 7.956, 21.915], [8.94, 2.572, 25.3], [1.939, 7.824, 25.304], [1.87, 8.59, 20.428], [8.37, 10.072, 17.636], [0.19, 5.162, 24.201], [5.441, 9.293, 23.908], [3.691, 5.161, 24.199], [7.19, 1.276, 25.671], [1.909, 6.88, 21.642], [7.19, 5.159, 24.198], [1.938, 6.574, 23.719], [1.94, 2.572, 25.296], [7.191, 10.41, 24.197], [3.69, 3.718, 25.724], [3.911, 5.296, 14.493], [1.781, 4.466, 15.481], [5.559, 1.949, 17.477], [8.759, 0.014, 20.098], [0.205, 3.157, 15.58], [3.798, 1.038, 17.295], [5.762, 5.5, 13.766], [2.72, 8.968, 17.985], [0.551, 10.452, 18.443], [6.886, 6.587, 14.918], [8.934, 6.451, 14.703], [9.122, 6.383, 18.288], [7.29, 1.538, 12.933], [1.992, 5.51, 20.174], [0.712, 4.391, 12.599], [3.041, 8.091, 15.034], [9.083, 1.939, 15.911], [3.936, 7.991, 16.78], [2.967, 1.362, 12.606], [7.055, 4.038, 19.538], [7.067, 9.349, 20.475], [7.165, 0.274, 22.077], [0.694, 7.16, 14.382], [3.69, 5.41, 22.047], [2.285, 1.789, 18.311], [5.193, 5.881, 11.947], [3.667, 4.524, 16.418], [2.556, 6.586, 12.296], [9.602, 2.438, 19.704], [7.254, 2.715, 21.177], [0.578, 2.294, 17.362], [7.717, 1.1, 14.747], [0.23, 7.947, 18.459], [1.873, 5.544, 13.761], [9.555, 4.647, 14.99], [6.978, 4.054, 13.314]]}, "structure_after_r2SCAN": {"cell_angstrom": [10.5, 10.5, 31.0], "elements": "Si O O O O Si Si O O O Si O Si O O Si Si O Si Si O O O O O O O Si O O Si O O O O O O O Si O Si Si O O Si O Si O O O O Si O O O O Si O O O Si O O Si O O Si O O Si Si Si O O O O Hf O O Hf Hf O O O O O Hf O O O O O Hf O O O Hf O O O O O O Hf O O Hf Hf Hf O O O O O Hf O O Hf Hf Hf O O Hf O O Hf O O O O Hf Hf O O Hf O Hf O Hf Hf O Hf Hf O O O Sn O Sn O Sn O O O Sn Sn O O O O O Sn O Sn Sn O O O Sn O Sn O O O O Sn O Sn O O", "tags": "111110100100100011010101010011010011110010011010100100100001111001011011112111211211121112121122212211112122121221111112222221212122112222122222111111111111111111111111111111111111", "positions_angstrom": [[0.995, 9.09, 17.696], [8.685, 7.248, 12.945], [5.023, 2.849, 11.993], [6.952, 9.143, 12.202], [2.989, 3.663, 18.093], [1.683, 9.349, 5.998], [9.205, 6.77, 9.69], [3.358, 4.165, 8.593], [4.925, 0.256, 5.755], [8.314, 7.883, 10.411], [9.61, 0.079, 6.182], [5.833, 0.377, 8.222], [4.067, 1.63, 11.478], [0.012, 7.313, 8.874], [5.95, 8.423, 5.426], [5.747, 9.278, 8.492], [8.658, 2.399, 10.036], [4.306, 8.405, 12.022], [7.364, 8.308, 6.27], [1.475, 8.599, 14.744], [2.105, 6.207, 7.841], [6.232, 0.661, 16.08], [8.967, 1.576, 6.004], [0.769, 9.152, 16.101], [4.511, 8.769, 7.546], [5.636, 8.806, 9.974], [7.072, 8.589, 7.853], [4.584, 9.181, 5.952], [8.967, 0.889, 10.501], [5.058, 0.357, 11.462], [1.116, 0.447, 8.303], [1.552, 9.83, 13.709], [8.209, 4.13, 6.694], [3.106, 8.949, 5.274], [7.328, 2.354, 18.202], [10.363, 4.987, 18.339], [7.409, 3.052, 10.837], [8.646, 5.026, 20.304], [8.014, 2.541, 6.926], [8.266, 6.064, 8.594], [8.413, 8.455, 11.922], [0.682, 6.831, 7.469], [0.907, 7.991, 6.391], [9.747, 9.381, 11.858], [6.63, 2.924, 12.243], [1.533, 2.036, 8.288], [10.299, 0.171, 11.046], [8.243, 2.182, 8.498], [1.53, 4.91, 10.131], [2.145, 10.183, 7.31], [6.48, 2.259, 6.518], [5.517, 9.329, 11.479], [10.131, 0.107, 7.739], [10.202, 5.732, 6.813], [5.616, 8.628, 17.004], [7.892, 6.78, 6.101], [8.597, 5.654, 7.045], [3.987, 2.076, 7.328], [8.492, 9.428, 5.862], [9.695, 5.774, 10.86], [1.546, 0.928, 13.31], [3.618, 6.549, 9.965], [0.423, 1.132, 12.18], [5.31, 1.259, 6.959], [0.48, 10.253, 5.304], [3.49, 1.943, 9.997], [3.064, 2.584, 8.526], [0.935, 10.452, 9.871], [9.993, 3.271, 10.368], [2.675, 5.5, 9.161], [3.897, 6.896, 11.535], [0.242, 4.561, 11.024], [0.055, 5.431, 22.007], [1.203, 1.848, 14.577], [1.809, 9.313, 23.908], [5.308, 5.263, 20.114], [5.313, 6.706, 21.603], [2.496, 0.614, 19.923], [8.808, 9.313, 23.907], [9.134, 1.339, 18.045], [1.822, 1.604, 21.626], [3.56, 8.987, 25.721], [7.329, 5.348, 18.044], [1.707, 2.929, 20.008], [10.298, 7.859, 21.757], [1.805, 1.341, 23.707], [10.28, 9.135, 20.28], [0.066, 2.742, 21.927], [3.648, 2.751, 21.649], [5.308, 4.062, 23.907], [8.115, 9.738, 14.673], [8.809, 4.065, 23.91], [3.523, 4.237, 20.228], [0.146, 0.172, 21.779], [3.558, 1.294, 25.661], [0.057, 6.546, 25.672], [3.56, 10.426, 24.19], [5.414, 0.202, 20.008], [7.059, 6.545, 25.666], [1.81, 4.065, 23.905], [6.961, 5.477, 22.16], [8.503, 7.79, 19.794], [3.606, 7.918, 21.855], [5.38, 1.616, 21.476], [0.061, 3.735, 25.72], [5.212, 3.437, 16.208], [5.308, 7.841, 25.297], [0.058, 10.428, 24.191], [0.117, 4.243, 20.251], [7.057, 3.735, 25.722], [5.111, 2.818, 19.456], [0.058, 8.989, 25.72], [8.806, 1.341, 23.71], [3.616, 0.167, 22.062], [7.406, 8.983, 16.339], [5.305, 8.183, 20.022], [3.732, 6.174, 17.396], [8.91, 1.582, 21.533], [8.625, 6.569, 21.665], [8.808, 7.841, 25.298], [8.81, 6.592, 23.713], [3.56, 6.545, 25.669], [5.308, 2.59, 25.296], [5.306, 1.34, 23.71], [0.058, 1.295, 25.663], [3.615, 9.4, 20.444], [7.057, 8.986, 25.721], [8.778, 7.398, 16.483], [5.306, 6.588, 23.713], [7.064, 7.972, 21.894], [8.808, 2.59, 25.296], [1.808, 7.842, 25.301], [1.745, 8.586, 20.429], [8.27, 10.08, 17.626], [0.059, 5.18, 24.198], [5.309, 9.312, 23.905], [3.559, 5.179, 24.196], [7.059, 1.294, 25.668], [1.784, 6.883, 21.64], [7.059, 5.177, 24.195], [1.807, 6.592, 23.716], [1.809, 2.59, 25.293], [7.06, 10.428, 24.194], [3.558, 3.736, 25.721], [3.865, 5.289, 14.491], [1.705, 4.488, 15.473], [5.44, 1.925, 17.501], [8.635, 0.002, 20.103], [0.132, 3.173, 15.571], [3.683, 1.017, 17.317], [5.703, 5.558, 13.767], [2.613, 8.956, 18.003], [0.454, 10.466, 18.425], [6.845, 6.648, 14.895], [8.891, 6.475, 14.694], [9.007, 6.384, 18.288], [7.236, 1.595, 12.96], [1.867, 5.518, 20.157], [0.71, 4.399, 12.586], [2.984, 8.076, 15.056], [8.989, 1.976, 15.906], [3.852, 7.991, 16.818], [2.95, 1.362, 12.616], [6.928, 4.047, 19.527], [6.937, 9.366, 20.465], [7.034, 0.283, 22.068], [0.645, 7.177, 14.379], [3.559, 5.43, 22.023], [2.167, 1.78, 18.316], [5.159, 5.975, 11.959], [3.583, 4.508, 16.409], [2.509, 6.633, 12.303], [9.509, 2.417, 19.701], [7.136, 2.712, 21.157], [0.483, 2.297, 17.346], [7.611, 1.124, 14.771], [0.116, 7.96, 18.448], [1.831, 5.575, 13.753], [9.493, 4.662, 14.958], [6.916, 4.12, 13.299]]}, "run_times": ["melt and quench of 2 cells with the learned potential PET-MAD, 64 runs (180 atoms): 2,368 to 6,278 s each on 4 vCPUs (AMD EPYC, Intel Xeon).", "r²SCAN relaxation, 126 runs (180 atoms): 95 to 953 s each on 16 vCPUs (AMD EPYC, Intel Xeon).", "HSE06 single point, 4 runs (180 atoms): 495 to 912 s each on 16 vCPUs (AMD EPYC, Intel Xeon)."]}